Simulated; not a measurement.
{"formula": "ScHf2Rh", "space_group": "Immm", "property": "relaxed structure and formation energy", "method": {"name": "r²SCAN", "program": "dft", "known_error": "On alloys and other crystals with few anions or none in our tests, it missed measured formation enthalpies by 0.05 eV per atom and volumes by 1.5% on average. Its competing phases and elements may have used any of our builds. Put on one zero, their energies agreed within 0.13 meV per atom in nine of ten, but about one magnetic run in fifty ended in another state."}, "notes": ["A learned potential took the relaxation's first steps, and DFT finished it. No distortion of lower symmetry was looked for, except any that an order of spins or orbitals brings, so the crystal may be unstable against one.", "The values with spin–orbit coupling rest on a further run, with no atom moved. All the others leave it out.", "The hull is built from a list of measured and predicted phases of these elements, in the same method. Most of those were relaxed by a learned potential and then loosely by DFT, which in a few left the potential's cell as it was.", "In our tests the cohesive energies of 22 transition metals missed by 0.4 eV per atom on average, and a compound carries its elements' errors in proportion.", "The states at the Fermi level are averaged over about 0.1 eV.", "The formation energy is relative to hcp Sc (ferromagnetic in r²SCAN, unlike the real metal; the moments lower that metal by about 40 meV per Sc atom), hcp Hf and fcc Rh.", "Our list of phases has no other structure of this formula, so none was compared."], "structure": {"cell": {"a": 3.344, "b": 4.843, "c": 9.826}, "sites": [["Sc", "2a", 0, 0, 0], ["Hf", "4j", 0.5, 0, 0.2845], ["Rh", "2c", 0.5, 0.5, 0]], "relaxed_in": "r²SCAN", "before_relaxation": {"source": "a calculated one from the Alexandria database", "space_group": "Immm", "cell": {"a": 3.337, "b": 4.86, "c": 9.882}, "sites": [["Sc", "2a", 0, 0, 0], ["Hf", "4j", 0.5, 0, 0.2827], ["Rh", "2c", 0.5, 0.5, 0]]}}, "values": {"formation_energy_eV_per_atom": -0.467, "energy_above_hull_meV_per_atom": 70, "cohesive_energy_eV_per_atom": 6.02, "band_gap_eV": 0.0, "states_at_fermi_level_per_eV_per_atom": 0.62, "unenhanced_sommerfeld_coefficient_mJ_per_K2_per_mol_of_atoms": 1.45, "density_g_per_cm3": 10.54, "volume_Å3_per_atom": 19.89, "magnetic_order": "none", "formation_energy_with_spin_orbit_eV_per_atom": -0.469, "band_gap_with_spin_orbit_eV": 0.0, "states_at_fermi_level_with_spin_orbit_per_eV_per_atom": 0.63, "dimensions_of_bonding": 3, "is_polar": false, "nearest_neighbours_Å": {"Hf–Rh": 2.7, "Sc–Rh": 2.94}, "neighbours": {"Sc": "4 Rh at 2.94 Å, 8 Hf (4 at 3.22 and 4 at 3.26 Å) and 2 Sc at 3.34 Å", "Hf": "2 Rh at 2.70 Å (77° apart), 6 Hf (4 at 3.02 and 2 at 3.34 Å) and 4 Sc (2 at 3.22 and 2 at 3.26 Å)", "Rh": "4 Hf at 2.70 Å and 4 Sc at 2.94 Å"}, "shortest_distances_of_other_pairs_Å": {"Rh–Rh": 3.34}, "lowest_mixture_of_other_formulas": [{"formula": "ScRh", "space_group": "Pm-3m", "share_of_atoms": 0.5, "formation_energy_eV_per_atom": -1.075, "structure_is_from": "the Materials Project"}, {"formula": "Hf", "share_of_atoms": 0.5}], "energy_above_that_mixture_meV_per_atom": 70}, "notes_on_the_results": {"notes": ["No lower state came from starting with parallel or opposed spins."]}, "run_times": {"relaxation_and_ground_state": ["The learned potential PET-MAD, first guess at the structure, which DFT may not use (4 atoms): 12 s on 4 vCPUs (AMD EPYC).", "r²SCAN single point, 10 runs: from 8 s (4 atoms, 120 k-points, spin-polarised) to 33 s (8 atoms, 216 k-points, spin-polarised, light settings) on 4 vCPUs, summing to 2.9 min.", "r²SCAN single point (8 atoms, 240 k-points, spin-polarised, light settings): 14 s on 16 vCPUs (AMD EPYC).", "r²SCAN relaxation (4 atoms, 480 k-points, 6 steps): 25 s on 4 vCPUs (Intel Xeon).", "r²SCAN relaxation (4 atoms, 2,880 k-points, 4 steps): 16 s on 16 vCPUs (AMD EPYC).", "r²SCAN single point with band energies (4 atoms, 540 k-points, bands at 408 k-points): 21 s on 4 vCPUs (AMD EPYC).", "r²SCAN single point with density of states (4 atoms, 2,000 k-points): 30 s on 4 vCPUs (AMD EPYC).", "r²SCAN+SOC single point with density of states (4 atoms, 2,000 k-points): 37 s on 16 vCPUs (AMD EPYC).", "Together these used 35 vCPU-minutes."]}}